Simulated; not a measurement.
{"material": "amorphous SiO₂/largely crystalline HfO₂ with an oxide layer of 75% Be and 25% Tb", "family": "dipole layers between amorphous silica and largely crystalline hafnia", "design": {"dopant": "Be", "codopant": "Tb", "share": 25}, "added_cations_1e14_per_cm2": {"Be": 5.44, "Tb": 1.81}, "method": "Learned potentials made this structure. NEP89 quenched the two films, and PET-MAD relaxed them, and then, with every mass set to 25 u, melted the middle of the stack at 5000 K, held it at 3200 K for 4.5 ps, cooled it to 1400 K in 9 ps and then to 100 K, and relaxed it. r²SCAN in our DFT code at 500 eV (PAW, Γ point, dipole correction) then relaxed it for up to 12 steps, towards 0.12 eV/Å. Atoms tagged 0 stayed where the potentials put them, and those tagged 2 moved as one body. The undoped stacks' and crystalline oxides' values were calculated beforehand in our DFT code, with the same PAW files. A threshold shift is the vacuum step of a blank, which is the same stack with a layer of HfO₂, less this stack's. The learned potential is poor for open 4f shells, so it melted Y in place of Tb, and only the DFT relaxation tells the two apart. There Tb is trivalent, with its 4f electrons held in the core, so their levels are left out of the gap.", "check_against_measurements": "This method missed its check: for six elements, differences between mean shifts were 0.32 V off, where 0.25 was allowed and predicting no change gives 0.44. That supports a large change's direction, and not its size. The other quantities are unchecked. No measured shift was compared for Be. No measured shift was compared for Tb.", "limits": "There is no silicon channel, gate metal or fixed charge, and the layer was put at the interface by hand. The potentials have no explicit long-range electrostatics. PET-MAD's energies favour large dipoles more than r²SCAN's do, so it probably exaggerates differences between layers. The slab's free faces can set its gap. The melt's height is fixed by an assumed volume for each oxide, which the added thickness mostly repeats.", "note": "This is one small glass. Its step scatters from glass to glass by 0.6 to 1.2 V, depending on the layer, so only the mean of many is a prediction. A state's shares are as our DFT code divides it among the atoms, and another division would give other shares.", "caution": "Some of these results are doubtful; see the notes after them.", "zero_of_the_shifts": "The blank only adds HfO₂ to HfO₂, which should shift nothing, yet its vacuum step lies 0.26 ± 0.05 V from that of the stack with no layer, for an unknown cause. So the zero of these shifts is unsure by about that much, and those from the blank were mostly more negative than the measured ones. This layer's mean shift is negative from the blank and positive from the stack with no layer, so the calculation doesn't show which way it moves a threshold.", "threshold_shift_of_all_cells_V": {"mean": -0.131, "standard_error": 0.073, "cells": 128, "mean_from_the_stack_with_no_layer": 0.133}, "r2SCAN": {"vacuum_step_hafnia_less_silica_eV": -2.346, "slab_gap_eV": 3.371, "highest_filled_state_shares": {"O": 0.92, "Si": 0.01, "Hf": 0.0, "Be": 0.03, "Tb": 0.05}, "lowest_empty_state_shares": {"O": 0.4, "Si": 0.0, "Hf": 0.6, "Be": 0.0, "Tb": 0.0}, "threshold_shift_V": 0.666, "largest_force_left_eV_per_angstrom": 0.067, "dopants": {"Be": {"effective_coordination_number": 2.89, "oxygen_bond_angstrom": 1.55, "share_of_its_oxygens_on_Si": 0.56, "share_of_its_oxygens_on_Hf": 0.5}, "Tb": {"effective_coordination_number": 4.57, "oxygen_bond_angstrom": 2.241, "share_of_its_oxygens_on_Si": 0.25, "share_of_its_oxygens_on_Hf": 0.5}}, "Si_O_Si_bridges": 42, "oxygens_on_one_Si": 12, "O_O_bonds": 0}, "structure_from_the_learned_potentials": {"cell_angstrom": [10.5, 10.5, 28.0], "elements": "O O Si O O Si O Si Si O O O Si O O O O O O O O O O Si O O O O O Si Si O Si Si O O O O Si O O O O Si Si O Si Si Si O O Si Si O Si O O O Si O O O Si O Si O O Si O O O Si O O Hf O O O Hf O Hf O O O O O O Hf O O Hf O O O O O Hf O Hf O Hf O Hf O Hf Hf O Hf Hf Hf O Hf O O Hf O O Hf O Hf O Hf O O O O O O O O Hf Hf O Hf O O O O Hf O Hf O O O O O O Be Be Be Be Be O O O Tb Tb O Be O O", "tags": "10111001000001111011110001100110010111100010001010000010110100100001101012122121121112211211112112221122221222212121212211221221111211122221121211111111111111111", "positions_angstrom": [[7.053, 7.087, 11.56], [4.267, 9.809, 8.739], [3.829, 9.954, 11.83], [10.057, 4.205, 13.347], [8.23, 2.658, 14.528], [1.011, 0.326, 6.692], [6.202, 9.382, 6.819], [7.312, 6.557, 13.082], [4.406, 6.244, 7.161], [1.91, 1.123, 5.591], [3.037, 5.492, 7.552], [6.726, 3.792, 5.131], [10.164, 8.204, 6.579], [0.866, 6.143, 10.057], [7.569, 0.191, 13.362], [4.177, 8.414, 11.418], [8.848, 3.803, 11.1], [7.624, 4.59, 7.549], [2.362, 8.242, 9.557], [6.251, 6.936, 14.231], [2.81, 9.922, 13.139], [2.849, 0.082, 10.65], [8.337, 10.475, 7.81], [10.288, 6.881, 9.121], [7.386, 8.302, 8.858], [2.019, 3.938, 9.34], [8.808, 7.069, 13.609], [5.408, 3.419, 7.413], [9.9, 5.67, 8.115], [2.88, 7.524, 10.951], [6.888, 0.247, 11.895], [10.489, 1.35, 7.398], [3.357, 1.663, 6.117], [1.938, 5.038, 10.52], [8.288, 2.269, 6.478], [1.595, 4.328, 11.951], [3.272, 5.96, 10.723], [1.752, 3.201, 14.476], [7.786, 8.067, 10.432], [9.252, 4.658, 5.627], [2.946, 2.609, 7.398], [0.332, 9.541, 5.966], [1.753, 7.705, 12.062], [2.288, 4.052, 7.727], [7.985, 3.82, 6.159], [8.599, 2.178, 9.113], [7.821, 2.868, 10.349], [4.647, 9.438, 7.198], [2.736, 9.78, 9.222], [0.233, 6.815, 5.944], [1.908, 10.267, 7.916], [6.268, 4.406, 8.402], [8.918, 1.454, 7.716], [4.84, 5.424, 5.795], [1.214, 4.354, 13.547], [10.433, 8.205, 8.194], [1.52, 5.78, 14.272], [6.548, 3.774, 9.833], [7.622, 9.087, 7.473], [9.246, 7.392, 10.28], [4.16, 0.255, 6.345], [5.475, 5.844, 8.369], [8.596, 4.146, 14.138], [4.175, 7.852, 6.951], [10.364, 5.351, 6.583], [8.543, 8.26, 6.42], [1.026, 4.237, 6.726], [2.705, 6.312, 15.262], [5.681, 5.859, 16.871], [4.233, 2.712, 5.201], [7.155, 1.682, 11.23], [5.255, 3.833, 5.816], [7.832, 7.628, 17.987], [6.768, 0.906, 22.808], [6.883, 2.831, 18.713], [6.772, 4.406, 22.818], [1.517, 0.904, 22.809], [5.889, 0.968, 19.154], [2.813, 9.646, 22.44], [5.677, 2.736, 17.056], [6.565, 6.225, 18.654], [9.538, 2.654, 21.049], [3.081, 0.976, 18.977], [9.728, 7.779, 15.624], [1.246, 0.862, 15.531], [9.21, 7.906, 22.861], [6.816, 6.152, 20.857], [4.162, 4.405, 17.209], [5.5, 4.406, 19.101], [6.813, 9.656, 20.851], [1.682, 6.157, 18.728], [0.483, 1.012, 19.146], [2.854, 7.717, 18.843], [5.665, 7.957, 19.238], [6.818, 2.662, 20.855], [8.935, 5.03, 15.536], [9.645, 4.272, 17.528], [1.565, 6.15, 20.857], [2.815, 2.65, 22.442], [6.769, 7.907, 22.81], [6.91, 9.524, 18.657], [7.985, 4.694, 18.554], [8.065, 9.652, 22.435], [4.285, 9.648, 21.049], [0.151, 0.904, 21.335], [8.066, 2.652, 22.439], [8.821, 9.942, 18.291], [8.066, 6.153, 22.442], [2.814, 6.148, 22.444], [0.15, 7.903, 21.336], [3.958, 7.9, 22.867], [4.46, 0.949, 17.401], [3.963, 4.398, 22.869], [3.34, 9.773, 17.187], [5.399, 7.9, 21.339], [0.381, 7.923, 19.271], [4.288, 6.15, 21.056], [10.037, 0.822, 17.226], [1.517, 7.9, 22.812], [0.154, 4.403, 21.339], [3.065, 2.618, 16.905], [2.061, 9.521, 18.786], [9.21, 0.9, 22.86], [9.537, 9.654, 21.043], [4.099, 5.445, 15.065], [3.958, 0.895, 22.862], [1.568, 2.66, 20.855], [7.585, 9.556, 11.045], [0.352, 4.24, 19.196], [6.185, 10.271, 16.984], [2.738, 9.966, 15.257], [5.404, 4.402, 21.343], [2.925, 4.414, 18.835], [1.832, 2.607, 18.766], [4.354, 0.657, 15.318], [4.29, 2.653, 21.055], [1.564, 9.651, 20.853], [9.213, 4.401, 22.863], [5.399, 0.9, 21.337], [8.859, 0.362, 15.747], [9.747, 8.125, 17.594], [1.521, 4.403, 22.817], [10.409, 1.85, 12.137], [9.538, 6.153, 21.053], [5.251, 0.165, 12.091], [0.545, 2.773, 17.022], [8.587, 2.335, 17.793], [9.8, 8.211, 14.127], [1.521, 8.915, 12.857], [1.733, 2.404, 15.782], [5.465, 6.192, 15.282], [9.103, 6.514, 15.083], [0.242, 9.26, 13.608], [7.475, 4.924, 13.273], [10.444, 6.139, 17.547], [6.844, 1.025, 15.213], [9.905, 0.8, 13.77], [2.505, 5.745, 16.814], [9.955, 3.22, 11.9], [0.706, 9.544, 17.262], [2.772, 7.911, 15.165]]}, "structure_after_r2SCAN": {"cell_angstrom": [10.5, 10.5, 28.0], "elements": "O O Si O O Si O Si Si O O O Si O O O O O O O O O O Si O O O O O Si Si O Si Si O O O O Si O O O O Si Si O Si Si Si O O Si Si O Si O O O Si O O O Si O Si O O Si O O O Si O O Hf O O O Hf O Hf O O O O O O Hf O O Hf O O O O O Hf O Hf O Hf O Hf O Hf Hf O Hf Hf Hf O Hf O O Hf O O Hf O Hf O Hf O O O O O O O O Hf Hf O Hf O O O O Hf O Hf O O O O O O Be Be Be Be Be O O O Tb Tb O Be O O", "tags": "10111001000001111011110001100110010111100010001010000010110100100001101012122121121112211211112112221122221222212121212211221221111211122221121211111111111111111", "positions_angstrom": [[7.021, 7.252, 11.536], [4.267, 9.809, 8.739], [3.892, 10.071, 11.79], [10.06, 4.438, 13.305], [8.222, 2.887, 14.441], [1.011, 0.326, 6.692], [6.202, 9.382, 6.819], [7.318, 6.777, 13.055], [4.406, 6.244, 7.161], [1.91, 1.123, 5.591], [3.037, 5.492, 7.552], [6.726, 3.792, 5.131], [10.164, 8.204, 6.579], [0.91, 6.208, 10.036], [7.641, 0.244, 13.341], [4.222, 8.52, 11.413], [8.888, 3.941, 11.022], [7.624, 4.59, 7.549], [2.351, 8.322, 9.606], [6.296, 7.218, 14.215], [2.889, 10.097, 13.107], [2.904, 0.19, 10.619], [8.337, 10.475, 7.81], [10.288, 6.881, 9.121], [7.386, 8.302, 8.858], [2.061, 3.98, 9.355], [8.834, 7.29, 13.529], [5.408, 3.419, 7.413], [9.9, 5.67, 8.115], [2.923, 7.616, 10.973], [6.974, 0.322, 11.861], [10.489, 1.35, 7.398], [3.357, 1.663, 6.117], [2.002, 5.128, 10.488], [8.288, 2.269, 6.478], [1.623, 4.512, 11.948], [3.325, 6.06, 10.704], [1.811, 3.548, 14.475], [7.826, 8.146, 10.409], [9.252, 4.658, 5.627], [2.946, 2.609, 7.398], [0.332, 9.541, 5.966], [1.838, 7.802, 12.121], [2.288, 4.052, 7.727], [7.985, 3.82, 6.159], [8.599, 2.178, 9.113], [7.873, 2.944, 10.331], [4.647, 9.438, 7.198], [2.742, 9.837, 9.224], [0.233, 6.815, 5.944], [1.908, 10.267, 7.916], [6.268, 4.406, 8.402], [8.918, 1.454, 7.716], [4.84, 5.424, 5.795], [1.212, 4.637, 13.518], [10.433, 8.205, 8.194], [1.446, 6.083, 14.246], [6.55, 3.782, 9.835], [7.622, 9.087, 7.473], [9.256, 7.404, 10.287], [4.16, 0.255, 6.345], [5.475, 5.844, 8.369], [8.603, 4.38, 14.088], [4.175, 7.852, 6.951], [10.364, 5.351, 6.583], [8.543, 8.26, 6.42], [1.026, 4.237, 6.726], [2.646, 6.652, 15.2], [5.632, 6.246, 16.816], [4.233, 2.712, 5.201], [7.263, 1.791, 11.294], [5.255, 3.833, 5.816], [7.791, 8.032, 17.92], [6.758, 1.32, 22.748], [6.844, 3.243, 18.644], [6.762, 4.819, 22.758], [1.507, 1.318, 22.748], [5.865, 1.371, 19.094], [2.803, 10.06, 22.379], [5.628, 3.138, 17.011], [6.53, 6.631, 18.584], [9.529, 3.068, 20.988], [3.059, 1.365, 18.929], [9.66, 8.076, 15.56], [1.205, 1.215, 15.452], [9.2, 8.32, 22.8], [6.807, 6.566, 20.796], [4.126, 4.778, 17.151], [5.47, 4.816, 19.052], [6.803, 10.07, 20.79], [1.653, 6.556, 18.662], [0.46, 1.4, 19.09], [2.808, 8.125, 18.775], [5.64, 8.358, 19.187], [6.808, 3.076, 20.794], [8.932, 5.293, 15.477], [9.619, 4.647, 17.487], [1.555, 6.564, 20.796], [2.805, 3.064, 22.382], [6.759, 8.321, 22.749], [6.89, 9.919, 18.609], [7.944, 5.097, 18.475], [8.055, 10.066, 22.374], [4.275, 10.062, 20.988], [0.141, 1.318, 21.274], [8.056, 3.066, 22.378], [8.797, 10.329, 18.277], [8.056, 6.566, 22.381], [2.804, 6.561, 22.383], [0.14, 8.316, 21.275], [3.949, 8.314, 22.806], [4.433, 1.325, 17.337], [3.953, 4.812, 22.808], [3.285, 10.168, 17.124], [5.39, 8.314, 21.278], [0.341, 8.328, 19.204], [4.278, 6.564, 20.995], [9.973, 1.209, 17.183], [1.507, 8.313, 22.751], [0.144, 4.817, 21.278], [3.028, 2.983, 16.866], [2.001, 9.923, 18.716], [9.2, 1.314, 22.799], [9.527, 10.068, 20.983], [4.058, 5.821, 14.994], [3.948, 1.308, 22.801], [1.558, 3.074, 20.795], [7.694, 9.669, 10.983], [0.33, 4.632, 19.143], [6.152, 10.642, 16.939], [2.697, 10.322, 15.192], [5.394, 4.816, 21.282], [2.9, 4.802, 18.78], [1.812, 2.996, 18.708], [4.322, 1.012, 15.254], [4.28, 3.066, 20.995], [1.554, 10.065, 20.792], [9.203, 4.815, 22.802], [5.389, 1.314, 21.276], [8.809, 0.662, 15.74], [9.704, 8.511, 17.513], [1.511, 4.816, 22.756], [10.492, 2.074, 12.129], [9.528, 6.567, 20.992], [5.336, 0.254, 12.045], [0.515, 3.144, 16.964], [8.558, 2.737, 17.755], [9.826, 8.43, 14.051], [1.627, 9.03, 12.904], [1.699, 2.745, 15.751], [5.429, 6.54, 15.241], [9.086, 6.782, 15.027], [0.318, 9.455, 13.574], [7.474, 5.15, 13.237], [10.406, 6.525, 17.503], [6.79, 1.251, 15.072], [9.916, 0.981, 13.724], [2.462, 6.111, 16.759], [10.008, 3.421, 11.85], [0.656, 9.925, 17.185], [2.687, 8.252, 15.116]]}, "notes_on_the_results": {"known_limit": "Where our DFT code holds a lanthanide's 4f shell in the core, it uses pslibrary's PAW files with an added f projector. That projector was set by agreement with VASP, so a repeat in VASP isn't wholly independent. "}, "run_times": ["melt and quench of 2 cells with the learned potential PET-MAD, 64 runs (161 atoms): 2,638 to 6,477 s each on 4 vCPUs (AMD EPYC, Intel Xeon).", "r²SCAN relaxation in our DFT code, 128 runs (161 atoms): 132 to 972 s each on 16 vCPUs (AMD EPYC, Intel Xeon).", "HSE06 single point in our DFT code, 4 runs (161 atoms): 801 to 875 s each on 16 vCPUs (AMD EPYC, Intel Xeon)."]}